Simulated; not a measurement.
{"formula": "Ca5ScAu6", "space_group": "Cmmm", "property": "orbital make-up of the electronic states", "method": {"name": "r²SCAN, with Löwdin's projections of the states", "program": "our DFT code", "known_error": "In our tests on 61 crystals, our DFT code and VASP agreed within 0.05 eV on a centre and 1 point on a share nine times in ten, but another choice of orbitals often changes a share by 10 to 60% of itself, and typically moves a centre by 0.1 eV, or by 0.3 for an early metal's d and 0.7 for a metal's p."}, "notes": ["Our DFT code projects the states on free atoms' orbitals, made orthogonal by Löwdin's method, and our own script averages over energy, so counts and shares are approximate.", "A shell's centre is the mean energy of the middle 80% of its filled states, over all its element's atoms, and its marks are the means around their 10% and 90% points. Its count includes its share of the bonds, so a formally empty shell has one too.", "Energies are from the Fermi level, and states are counted down to −12 eV, or −17 for Sc 3d. A shell may have gaps between its marks, so its centre is a mean and needn't be a level. Weight in a distant band can pull a mark far out, and the centre too.", "Densities of states are of both spins, and are converged to about 5%, except beside narrow peaks and in dips. Those at the Fermi level are averaged over about 0.1 eV, so beside a steep edge they take in its tail.", "The empty d shell of Ca is projected on for the shares, and not for the counts.", "The d shells of Ca and Sc are wide enough to take in part of the neighbours' states, so their weight in the filled states and at the Fermi level can be too high.", "These states are calculated without spin–orbit coupling, which would split Au 5d."], "caution": "Some of these results are doubtful; see the notes after them.", "values": {"filled_shells": {"Sc 3d": {"electrons_per_atom": 2.0, "centre_eV": -2.15, "lower_mark_eV": -5.4, "upper_mark_eV": -0.1}, "Au 5d": {"electrons_per_atom": 9.8, "centre_eV": -4.79, "lower_mark_eV": -5.4, "upper_mark_eV": -4.0}}, "states_at_the_fermi_level_per_eV_per_atom": 0.66, "mean_states_per_eV_per_atom_in_ranges_from_the_fermi_level": {"−1.5 to 0 eV": 0.36, "−0.3 to 0 eV": 0.67, "0 to 0.3 eV": 0.61, "0 to 1.5 eV": 0.56}, "shares_at_the_fermi_level_percent": {"Ca 3d": 35, "Sc 3d": 17, "Au 5d": 4, "the rest": 44}, "states_at_the_fermi_level_per_eV_per_atom_of_its_element": {"Ca 3d": 0.55, "Sc 3d": 1.35, "Au 5d": 0.059}}, "structure": {"cell": {"a": 5.018, "b": 15.268, "c": 7.105}, "sites": [["Ca", "2a", 0, 0, 0], ["Ca", "4i", 0, 0.333, 0], ["Ca", "4j", 0, 0.3302, 0.5], ["Sc", "2d", 0, 0, 0.5], ["Au", "4l", 0, 0.5, 0.2799], ["Au", "8n", 0, 0.1548, 0.2612]], "relaxed_in": "r²SCAN", "starting_structure": "a calculated one from the Alexandria database"}, "ground_state": {"method": "r²SCAN", "program": "our DFT code", "energy_above_hull_meV_per_atom": 43, "magnetic_order": "none"}, "notes_on_the_results": {"notes": ["Within 1.5 eV of the Fermi level the density of states, per eV and atom and averaged over about 0.1 eV, is highest (0.74) at the upper end of that range. Within 1.5 eV of the Fermi level it is lowest (0.13) at the lower end of that range.", "The rest of the states lies in shells that aren't named, such as most elements' outer s, or in no orbital, as between the atoms. At the Fermi level it is so large that the named shells are a poor description. Most metals' empty p shells aren't projected on, so their neighbours' counts and shares take in part of that weight."]}, "run_times": {"this_property": ["Our DFT code, r²SCAN single point with density of states, 2 runs (12 atoms, 320 k-points, 1,960-point k-mesh for the density of states): 59 to 61 s each on 16 vCPUs (AMD EPYC).", "Of these, the runs added for the analysis of the shells (methods run: r²SCAN) used 16 vCPU-minutes.", "Of these, the runs added for the analysis of the Fermi level (methods run: r²SCAN) used 16 vCPU-minutes.", "A calculation may also rest on runs that weren't added for it."]}}